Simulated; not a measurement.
{"formula": "K2AmTe3O12", "space_group": "R-3m", "property": "electric field gradients and quadrupole couplings", "method": {"name": "r²SCAN", "program": "dft", "known_error": "In our tests on 74 crystals, none a known magnet or with a U, 83 quadrupole couplings lay typically 10% from the measured ones, but small ones can be far off, and in four salts with nearly degenerate d orbitals Fe's Mössbauer splittings were mostly 1.6 to 3 times too large."}, "notes": ["The gradients are for atoms at rest. Vzz is the tensor's principal value of largest size. A coupling is the size of eQVzz/h, for the isotope's tabulated quadrupole moment Q (Stone, IAEA, INDC(NDS)-0833, 2021). A site's number counts its element's sites in the structure's order.", "Spin–orbit coupling is left out, which can move the gradients at and beside Am and Te. In our tests it moved some heavy elements' by next to nothing, and Bi's in Bi₂Se₃ by over half.", "The gradients are those of the magnetic state, whose order, uneven filling of the orbitals or slight distortion can give a site a gradient or an asymmetry that the structure's symmetry forbids. Where it makes a site's atoms differ, the largest is given. An NQR line leaves out the hyperfine field of that order, which would split it.", "The remaining notes are on the crystal's structure and ground state.", "Nearly all the compounds of Am from which the hull is built are copies of like elements' compounds, so a missing competing phase is likelier than usual.", "A partly filled 5f shell has several states in r²SCAN, and a calculation can end in one that is up to 0.1 eV per atom above the lowest, with another gap and another ranking of the magnetic orders. In our tests against measurement, r²SCAN bound trivalent americium too weakly, by about 0.8 eV for each Am atom, and tetravalent by 0.4. So it can make americium divalent where it really isn't.", "r²SCAN puts the filled 5f levels of americium too high and the empty ones too low, so the real gap may be much wider than r²SCAN's, as it was by 1.5 to 2 eV in our tests of three dioxides.", "With spin–orbit coupling a gap in r²SCAN is usually too narrow, so it needn't be nearer the real one than the gap without.", "r²SCAN can choose the wrong magnetic order, or give one to a crystal that really has none."], "caution": "The crystal's structure or ground state is in some doubt; see the notes after the results.", "structure": {"cell": {"a": 7.244, "c": 19.11}, "sites": [["K", "6c", 0, 0, 0.395], ["Am", "3a", 0, 0, 0], ["Te", "9d", 0.5, 0, 0.5], ["O", "18h", 0.1327, 0.8673, 0.1848], ["O", "18h", 0.1375, 0.8625, 0.9297]], "relaxed_in": "r²SCAN", "starting_structure": "a guess, made by putting other elements into another crystal's structure, with its cell estimated from like compounds, by learned potentials and a fit to DFT's volumes"}, "values": {"sites": {"K": {"Vzz_1e21_V_per_m2": 0.21, "asymmetry": 0.0, "Vzz_axis": "along c", "isotope": "39K", "quadrupole_coupling_size_MHz": 0.309, "highest_NQR_line_MHz": 0.154}, "Am": {"Vzz_1e21_V_per_m2": null}, "Te": {"Vzz_1e21_V_per_m2": -19.0, "asymmetry": 0.23}, "O1": {"Vzz_1e21_V_per_m2": 13.9, "asymmetry": 0.63, "isotope": "17O", "quadrupole_coupling_size_MHz": 8.6, "highest_NQR_line_MHz": 2.42}, "O2": {"Vzz_1e21_V_per_m2": 12.6, "asymmetry": 0.26, "isotope": "17O", "quadrupole_coupling_size_MHz": 7.81, "highest_NQR_line_MHz": 2.31}}}, "ground_state": {"method": "r²SCAN", "program": "dft", "energy_above_hull_meV_per_atom": 0, "magnetic_order": "antiferromagnetic"}, "notes_on_the_results": {"notes": ["In 10²¹ V/m², Vzz comes out as −39.3 (asymmetry 0.00) at Am. That isn't given as a value, since the f shell may be partly filled, and this calculation can't be relied on for which of its orbitals are filled.", "The remaining notes are on the crystal's structure and ground state.", "The ground state's moments on americium are the spins alone, without the orbital moments that spin–orbit coupling brings. The real moments on americium, and their order, may be quite different, or they may vanish.", "The ground state's band edges weren't searched for again with spin–orbit coupling, so its gap with that may be too wide."]}, "run_times": {"this_property": ["r²SCAN single point with electric field gradients (36 atoms, 100 k-points, spin-polarised): 2.5 min on 16 vCPUs (Intel Xeon)."]}}